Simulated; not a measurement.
{"formula": "Ni4Pt5Ag", "space_group": "P4/mmm", "property": "magnetocrystalline anisotropy and orbital moments", "method": {"name": "r²SCAN with spin–orbit coupling, in the projected form, by second variation, summed by tetrahedra", "program": "dft", "known_error": "On 20 ferromagnetic metals in our tests, given their measured structures and orders, it had the measured easy direction for 16 and the anisotropy constant within a factor of two for 10, but another order can reverse its sign. r²SCAN has no unique form for spins that can tilt. On 60 random magnets with small cells, in the DFT code but with smearing, older PAW data and coarser k-meshes, the spin–orbit part in its multicollinear form, which we trust less, differed from the projected form's by a median of 21%, and had the other sign for 6. In the projected form, second variation came within 10% of self-consistent runs for 56 of the 58 of those that had both."}, "notes": ["These values belong to the calculated collinear order, which may well not be the real one, and another order would have others.", "The anisotropy is for 0 K, and includes the dipolar energy. We haven't tested the orbital moments against measurements.", "An element's sites are numbered as they come in the structure.", "The remaining notes are on the crystal's structure and ground state.", "r²SCAN can give a metal moments that are too large, or that the real one lacks, and can choose the wrong order."], "caution": "Some of these results are doubtful; see the notes after them.", "structure": {"cell": {"a": 2.73, "c": 18.435}, "sites": [["Ni", "2g", 0, 0, 0.0957], ["Ni", "2g", 0, 0, 0.2884], ["Pt", "1c", 0.5, 0.5, 0], ["Pt", "2h", 0.5, 0.5, 0.1921], ["Pt", "2h", 0.5, 0.5, 0.382], ["Ag", "1b", 0, 0, 0.5]], "relaxed_in": "r²SCAN", "starting_structure": "a calculated one from the Alexandria database"}, "values": {"anisotropy_constant_MJ_per_m3": -1.08, "anisotropy_energy_meV_per_magnetic_atom": -0.23, "easy_plane_at_right_angles_to": "c", "direction_is_clear_of_the_k_point_error": true, "field_that_turns_it_out_of_the_plane_T": 5.9, "spin_magnetisation_T": 0.46, "orbital_moments_μB": {"spins along c": {"Ni1": 0.053, "Ni2": 0.045, "Pt1": 0.092, "Pt2": 0.093, "Pt3": 0.072}, "spins along [110]": {"Ni1": 0.015, "Ni2": 0.008, "Pt1": 0.116, "Pt2": 0.114, "Pt3": 0.101}}}, "ground_state": {"method": "r²SCAN", "program": "dft", "energy_above_hull_meV_per_atom": 16, "magnetic_order": "ferromagnetic", "kind_of_order_is_decided_in_this_method": false}, "notes_on_the_results": {"notes": ["Spin–orbit coupling is added to the collinear state by second variation. In r²SCAN the spin moments within atomic spheres are Ni1 0.98, Ni2 1.04, Pt1 0.41, Pt2 0.40, Pt3 0.27 μB. The magnetic atoms are taken to be those of Ni1 and Ni2.", "The spins lie in the plane at right angles to c. Along c they cost 0.231 meV per magnetic atom more, so K = −1.08 MJ/m³, to within about 0.15 from the k-points and how they are summed. Within the plane, [110] is easier than a by 0.036 meV per magnetic atom.", "In meV per magnetic atom, the energy along [110] less that along c is made of −0.191 from spin–orbit coupling in second variation with smearing, −0.035 from removing the smearing and −0.005 from the dipolar fields between the atoms (without a sample's shape). Half the change in each element's spin–orbit energy is Ni +0.547, Pt −0.587, Ag +0.003. That splits what two elements cause together equally between them, and would add up to the first part if second order were exact. Here the shares add up to −0.037, which is far from it, so they are at best a rough guide to which element causes the anisotropy.", "Orbital moments are means over a site's atoms, projected on orthogonalised (Löwdin) atomic orbitals, in second variation, and positive where parallel to the atom's spin.", "As a magnet it has no easy axis, and so no magnetic hardness.", "The elements' parts nearly cancel, so second variation may be far off a self-consistent result.", "The dipolar part is summed over the spin density of the run without spin–orbit coupling. It leaves out each atom's field on itself, taking an atom to be all the points that lie nearest to it.", "In its projected form, r²SCAN sees the spin density only along the direction that is being tested, so a tilt of the spins away from that direction has no exchange field.", "By the DFT code's own check, second variation's spin–orbit part may be off even in sign, through terms of higher order in the coupling or too coarse a k-mesh.", "The finest k-mesh has 8,748 points. The directions' energies are summed on it by tetrahedra, which have no smearing but converge more slowly with the k-mesh. The density, the spin and orbital moments and the elements' shares have a Gaussian smearing of 0.1 eV. The PAW data and the cutoff, of 627 eV, are the defaults of the DFT code.", "The remaining notes are on the crystal's structure and ground state.", "The magnetic order is undecided, since the lowest states are too close to rank with confidence."]}, "run_times": {"this_property": ["r²SCAN single point (10 atoms, 324 k-points, spin-polarised): 84 s on 4 vCPUs (Intel Xeon).", "NumPy and SciPy, dipolar sum over the spin density: 14 s on 4 vCPUs (Intel Xeon).", "r²SCAN single point with force-theorem magnetic anisotropy, continued from the converged state, 3 runs (10 atoms, 324 k-points, spin-polarised): from 5.0 min to 29 min (8,748-point k-mesh for the non-self-consistent bands) on 4 vCPUs (Intel Xeon), summing to 47 min.", "Together these used 3.2 vCPU-hours."]}}